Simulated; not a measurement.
{"formula": "Ca5Pd2", "space_group": "C2/c", "property": "vacancy", "of": {"defect": "Pd vacancy", "charge": 0}, "method": {"name": "r²SCAN supercell, relaxed in a fixed cell", "program": "dft", "known_error": "In 25 pure metals the vacancy's energy was 0.3 eV from the measured one on average and up to 1.1 eV off; no alloy or metallic compound was checked, and of magnetic compounds only two oxides, whose O vacancies were 0.3 and 0.9 eV too high."}, "notes": ["It is in a supercell of 56 atoms that repeats every 10.2 Å.", "In the compound the chemical potential of Pd is at most its element's, and wherever it is lower, the vacancy costs less by as much."], "values": {"formation_energy_with_its_atom_put_in_its_element_eV": 1.86, "the_same_with_no_atom_moved_eV": 1.96, "element_as": "fcc Pd (space group Fm-3m, ferromagnetic in r²SCAN, unlike the real metal; the moments lower that metal by about 10 meV per Pd atom)", "change_of_net_moment_muB": 0.0}, "structure": {"cell": {"a": 16.54, "b": 6.696, "c": 7.668, "beta": 97.27}, "sites": [["Ca", "4e", 0, 0.0743, 0.25], ["Ca", "8f", 0.091, 0.3943, 0.9169], ["Ca", "8f", 0.2163, 0.079, 0.3201], ["Pd", "8f", 0.1109, 0.2099, 0.5818]], "relaxed_in": "r²SCAN", "starting_structure": "a calculated one from the Materials Project"}, "ground_state": {"method": "r²SCAN", "program": "dft", "energy_above_hull_meV_per_atom": 0, "magnetic_order": "none"}, "notes_on_the_results": {"notes": ["Relaxing moves the nearest atoms: 7 Ca by 0.01 to 0.14 Å outwards.", "A learned potential (PET-OMat) gave DFT its first guess, and found no other low minimum by pushing the atoms around this vacancy."]}, "run_times": {"this_property": ["The learned potential PET-OMat, relaxations of a supercell with a vacancy (55 atoms, 1 defect position): 21 s on 16 vCPUs (AMD EPYC).", "r²SCAN relaxation in a fixed cell, 2 runs (12 k-points, 3 steps): 56 s (55 atoms) and 57 s (56 atoms) on 16 vCPUs (AMD EPYC).", "r²SCAN single point, 5 runs: from 26 s (14 atoms, 384 k-points) to 3.9 min (55 atoms, 12 k-points, spin-polarised) on 16 vCPUs (AMD EPYC), summing to 13 min.", "r²SCAN single point (14 atoms, 48 k-points): 39 s on 4 vCPUs (AMD EPYC).", "Together these used 4.0 vCPU-hours.", "Its runs, timed or not, include those on the perfect crystal, but not any shared ones behind its element's energy."]}}